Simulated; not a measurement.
{"title": "Cd dissolved in TaC", "series": ["Cd in conducting carbides, between the sites", "Cd in conducting carbides, on a metal's site", "Cd in conducting carbides, on a non-metal's site", "Guests in TaC, between the sites", "Guests in TaC, on the C site", "Guests in TaC, on the Ta site"], "method": "Plane-wave PAW DFT in our DFT code, in a neutral periodic cell of the ideal crystal, of fixed size, at 0 K, with no zero-point energy or spin–orbit coupling. The learned potential PET-OMat-S 1.0 proposed starting structures, and gives none of the values. r²SCAN relaxed them with quicker settings: a 2×2×2 k-mesh, a smearing of 0.2 eV, coarser grids, larger cores for a host's late metals, and plane waves that fade out around 390 eV. r²SCAN's energies are single points at those structures, on a 5×5×5 mesh (interpolated from a coarser one) with that cutoff at 390 eV and a search for lower electronic and magnetic states, and are extrapolated from a smearing of 0.1 eV to none. PBEsol, RPBE and optB86b-vdW gave single points on the coarse mesh, with spin only where r²SCAN has moments and with those structures stretched to each one's own lattice, and take r²SCAN's correction for the mesh. Tantalum has 13 valence electrons.", "definitions": "A solution energy is that of putting one guest atom in the crystal, and is positive where that costs energy. The guest comes from hexagonal close-packed Cd. A removed host atom goes to a reservoir at either of two limits. Each is where the host meets that pure element (body-centred cubic Ta; diamond) or, if that comes first, where the other element's vacancies cost nothing. Each method has its own limits, which are named as in r²SCAN. These are outer bounds, which ignore antisites, the host's other compounds and any that the guest would form. A relaxation volume is by how much the defect would swell a free crystal, from the cell's pressure. The strain energy is roughly what that swelling would take off the solution energy, and hasn't been taken off. A route's highest saddle includes the making of any vacancy, and so is its activation energy in equilibrium, along its easiest direction. Routes and sites that aren't listed aren't compared, and may be lower.", "known_errors": "These solution energies haven't been checked against measurements. Interstitials' barriers in compounds haven't been checked against measurements. In compounds, activation energies were on average 51% off the measured ones, and 9 of 10 were too high. That misses our mark for the values. In tests, a final mesh 1.6 times as dense moved 9 solution energies by 0.03 eV on average (0.9% of their size, and 0.06 eV at most). Cells of twice the size moved 15 solution energies by 0.05 eV on average (1.4% of their size, and 0.19 eV at most). VASP in our DFT code's place moved 9 solution energies by 0.01 eV on average (0.3% of their size, and 0.03 eV at most).", "doubts": ["Some of these results are doubtful; see the notes after them."], "host": {"name": "TaC", "structure": "rock salt", "space_group": "Fm-3m (225)", "r²SCAN lattice constants, Å": [4.462, 4.462, 4.462], "r²SCAN bulk modulus, GPa": 336, "supercell": "128 sites, at least 12.62 Å from their images", "formation energy, eV per atom": {"r²SCAN": -0.74, "PBEsol": -0.68, "RPBE": -0.65, "optB86b-vdW": -0.7}, "r²SCAN mean Bader charges, e": {"Ta": 2.01, "C": -2.01}, "r²SCAN chemical potentials, in eV from the pure elements'": {"Ta-rich (where C vacancies cost nothing)": {"Ta": -0.85, "C": -0.63}, "C-rich": {"Ta": -1.48, "C": 0.0}}}, "sites": {"on the Ta site": {"solution energy, eV": {"against pure Ta": {"r²SCAN": 5.12, "PBEsol": 5.46, "RPBE": 5.25, "optB86b-vdW": 5.31}, "Ta-rich (where C vacancies cost nothing)": {"r²SCAN": 4.27, "PBEsol": 4.52, "RPBE": 4.36, "optB86b-vdW": 4.51}, "C-rich": {"r²SCAN": 3.64, "PBEsol": 4.09, "RPBE": 3.95, "optB86b-vdW": 3.92}}, "agreement": "r²SCAN, PBEsol, RPBE and optB86b-vdW put its value against pure Ta from 5.12 to 5.46 eV, a spread of 7% of r²SCAN's value.", "in r²SCAN": {"guest's nearest atoms' distances, Å": {"C": [2.33, 2.33, 2.34, 2.34, 2.34, 2.34]}, "guest's Bader charge, e": 0.99, "guest's Bader volume, Å³": 11.9, "guest's moment, μB": 0.0, "relaxation volume, Å³": 4.6, "those distances in the perfect crystal, Å": {"C": [2.23, 2.23, 2.23, 2.23, 2.23, 2.23]}, "guest's distance from the site, Å": 0.0, "largest move of a host atom, Å": 0.1, "strain energy of the fixed cell, eV": 0.02, "atoms around the guest (x y z from it, Å)": "C 0.00 -2.33 0.00; C 0.00 0.00 2.33; C 0.00 0.00 -2.34; C -2.34 0.00 0.00; C 0.00 2.34 0.00; C 2.34 0.00 0.00; Ta 0.00 -2.23 -2.23; Ta 0.00 2.23 2.23; Ta 2.23 0.00 2.23; Ta -2.23 -2.23 0.00; Ta -2.23 0.00 -2.23; Ta 2.23 2.23 0.00; Ta 0.00 2.24 -2.23; Ta 0.00 -2.23 2.24; Ta 2.23 0.00 -2.23; Ta -2.23 0.00 2.24; Ta 2.24 -2.23 0.00; Ta -2.23 2.24 0.00"}}, "on the C site": {"solution energy, eV": {"against pure C": {"r²SCAN": 7.71, "PBEsol": 7.2, "RPBE": 7.47, "optB86b-vdW": 7.27}, "Ta-rich (where C vacancies cost nothing)": {"r²SCAN": 7.08, "PBEsol": 6.77, "RPBE": 7.06, "optB86b-vdW": 6.67}, "C-rich": {"r²SCAN": 7.71, "PBEsol": 7.2, "RPBE": 7.47, "optB86b-vdW": 7.27}}, "agreement": "r²SCAN, PBEsol, RPBE and optB86b-vdW put its value against pure C from 7.20 to 7.71 eV, a spread of 7% of r²SCAN's value.", "in r²SCAN": {"guest's nearest atoms' distances, Å": {"Ta": [2.51, 2.51, 2.51, 2.51, 2.51, 2.51], "C": [3.16, 3.16, 3.16, 3.16, 3.16, 3.16, 3.17, 3.17, 3.17, 3.17, 3.17, 3.17]}, "guest's Bader charge, e": -0.62, "guest's Bader volume, Å³": 16.3, "guest's moment, μB": 0.0, "relaxation volume, Å³": 16.3, "those distances in the perfect crystal, Å": {"Ta": [2.23, 2.23, 2.23, 2.23, 2.23, 2.23]}, "guest's distance from the site, Å": 0.0, "largest move of a host atom, Å": 0.28, "strain energy of the fixed cell, eV": 0.2, "atoms around the guest (x y z from it, Å)": "Ta 0.00 0.00 2.51; Ta 0.00 2.51 0.00; Ta 0.00 0.00 -2.51; Ta 2.51 0.00 0.00; Ta -2.51 0.00 0.00; Ta 0.00 -2.51 0.00; C 2.24 2.24 0.00; C -2.24 0.00 -2.24; C -2.24 -2.24 0.00; C 0.00 2.24 2.24; C 2.24 0.00 2.24; C 0.00 -2.24 -2.24; C -2.24 2.24 0.00; C -2.24 0.00 2.24; C 0.00 2.24 -2.24; C 2.24 -2.24 0.00; C 2.24 0.00 -2.24; C 0.00 -2.24 2.24"}}, "added, as an interstitial": {"solution energy, eV": {"r²SCAN": 12.15, "PBEsol": 11.8, "RPBE": 11.8, "optB86b-vdW": 11.75}, "agreement": "r²SCAN, PBEsol, RPBE and optB86b-vdW put it from 11.75 to 12.15 eV, a spread of 3% of r²SCAN's value.", "in r²SCAN": {"form": "The guest is on a site of C, 0.03 Å from its centre. An atom of C (2.1 Å from the guest) lies off the sites, 1.38 Å from an atom of C.", "guest's nearest atoms' distances, Å": {"C": [2.09], "Ta": [2.52, 2.52, 2.53, 2.54, 2.57, 2.57]}, "guest's Bader charge, e": -0.39, "guest's Bader volume, Å³": 15.3, "guest's moment, μB": 0.0, "relaxation volume, Å³": 26.3, "atoms around the guest (x y z from it, Å)": "C 1.44 -1.45 -0.43; Ta -2.52 0.05 0.04; Ta -0.05 2.52 0.03; Ta -0.02 0.03 2.53; Ta -0.03 0.04 -2.54; Ta -0.23 -2.56 0.07; Ta 2.56 0.23 0.05; C 2.22 0.01 2.24; C -2.26 0.02 -2.22; C -0.01 -2.23 2.25; C -0.01 2.26 -2.22; C -2.25 2.25 0.02; C -0.01 2.25 2.26; C -0.08 -2.24 -2.28; C -2.25 0.02 2.27; C 2.24 0.08 -2.28; C -2.31 -2.23 0.03; C 2.24 2.31 0.03; C 2.34 -2.34 0.13", "strain energy of the fixed cell, eV": 0.51}}}, "compared": {"Ta-rich (where C vacancies cost nothing)": {"lowest of these sites": {"r²SCAN": "Ta site", "PBEsol": "Ta site", "RPBE": "Ta site", "optB86b-vdW": "Ta site"}, "each route's highest saddle over the guest on its lowest site, eV": {"as an interstitial": {"r²SCAN": 10.78, "PBEsol": 10.58, "RPBE": 10.49, "optB86b-vdW": 10.39}, "by Ta vacancies": {"r²SCAN": 7.83, "PBEsol": 8.65, "RPBE": 7.5, "optB86b-vdW": 8.33}, "by C vacancies": {"r²SCAN": 5.81, "PBEsol": 5.32, "RPBE": 5.5, "optB86b-vdW": 5.18}}, "lowest of these routes": {"r²SCAN": "by C vacancies", "PBEsol": "by C vacancies", "RPBE": "by C vacancies", "optB86b-vdW": "by C vacancies"}}, "C-rich": {"lowest of these sites": {"r²SCAN": "Ta site", "PBEsol": "Ta site", "RPBE": "Ta site", "optB86b-vdW": "Ta site"}, "each route's highest saddle over the guest on its lowest site, eV": {"as an interstitial": {"r²SCAN": 11.41, "PBEsol": 11.01, "RPBE": 10.9, "optB86b-vdW": 10.99}, "by Ta vacancies": {"r²SCAN": 7.2, "PBEsol": 8.22, "RPBE": 7.09, "optB86b-vdW": 7.73}, "by C vacancies": {"r²SCAN": 7.7, "PBEsol": 6.61, "RPBE": 6.75, "optB86b-vdW": 6.97}}, "lowest of these routes": {"r²SCAN": "by Ta vacancies", "PBEsol": "by C vacancies", "RPBE": "by C vacancies", "optB86b-vdW": "by C vacancies"}}}, "notes_on_the_results": {"doubts": ["The route by Ta vacancies has doubts, which its own record lists."]}, "run_times": ["r²SCAN relaxation of the perfect supercell, in our DFT code (128 atoms): 65 s on 16 vCPUs (AMD EPYC).", "r²SCAN single points at the full cutoff, on the fine mesh with a search for lower electronic states, and on the coarse mesh, in our DFT code (128 atoms): 639 s on 16 vCPUs (AMD EPYC).", "single points in PBEsol, RPBE, optB86b-vdW, in our DFT code (128 atoms): 100 s on 8 vCPUs (AMD EPYC).", "relaxations of a reference crystal or molecule in each functional, in our DFT code, 8 runs (1 to 8 atoms): 4 to 20 s each on 8 vCPUs (AMD EPYC, AMD EPYC 9755, Intel Xeon 6975P-C).", "a search for single sites' forms with the learned potential PET-OMat-S 1.0, which only proposes structures, 2 runs (128 atoms): 85 to 104 s each on 4 vCPUs (AMD EPYC).", "r²SCAN relaxations of one site, in our DFT code, 2 runs (128 atoms): 131 to 132 s each on 8 vCPUs (AMD EPYC 9755).", "r²SCAN single points at the full cutoff, on the fine mesh with a search for lower electronic states, and on the coarse mesh, in our DFT code, 5 runs (128 to 129 atoms): 27 to 35 s each on one H100.", "single points in PBEsol, RPBE, optB86b-vdW, in our DFT code, 3 runs (128 to 129 atoms): 13 to 22 s each on one H100.", "a search for forms and paths with the learned potential PET-OMat-S 1.0, which only proposes structures (129 atoms): 1,021 s on 8 vCPUs (Intel Xeon).", "a stretch of the search for the lowest path, which is many r²SCAN relaxations and elastic bands, in our DFT code (129 atoms): 153 s on one H100."]}